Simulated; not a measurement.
{"formula": "Zr2O(PO4)2", "space_group": "Cmce", "property": "band gap's change with temperature", "method": {"name": "the non-adiabatic theory of Allen, Heine and Cardona, with r²SCAN's electrons and harmonic phonons from displaced atoms in a supercell, and a learned potential's thermal expansion", "program": "VASP 6.6.1, with our DFT code for the Born charges, the electronic permittivity and the expansion's effect on the gap; UPET 0.3.1 for the learned potentials; phonopy 4.13.0 to test the phonons; and our own scripts for the force constants, the longest polar waves, Fröhlich's estimate and the expansion", "known_error": "In our tests on tetrahedral group IV, III–V and II–VI semiconductors, 12 slopes near 300 K were typically 12% off measurement, mostly too gentle, and 15 zero-point shifts 40% off (most against the values in Miglio et al., arXiv:2011.12765), mostly too large in size, but other crystals may err far more: in LiH the method missed nearly all of the gap's measured fall from 0 to 300 K."}, "notes": ["Each shift, and each change of the cell, is from the static crystal, whose atoms are at rest. A band edge's shift is positive upward in energy. The edges' wave vectors are the ground state's, and a real or warm crystal may order its valleys otherwise. Excitons, spin–orbit coupling and the phonons' anharmonicity are left out.", "The thermal expansion is by the quasi-harmonic approximation to first order, in the learned potential PET-OMAD, on a structure that the potential relaxed and DFT didn't. Its strains are put on the cell that is given, and DFT gives their effect on the gap.", "Such potentials' expansions are typically 10 to 20% off measurement, and sometimes far more, and they often err on which axis expands more.", "The phonons were calculated in one supercell, of 78 atoms and with one wave vector for its electrons, and interpolated to a mesh of 16×16×8, with a correction for longer polar waves.", "A broadening of the levels by 20 meV leaves the polar phonons' part of the slope unsure by about 20%, and usually too steep.", "Fröhlich's binding, αħω, is what the field of the polar phonons alone would give a carrier at its band edge, and is only for comparison. Its mass is the square of the mean of √m over directions and over the edge's bands, a polar phonon's energy from the edge.", "A band edge's k is in the reciprocal vectors of the cell that is given.", "The gap at 300 K is the ground state's gap plus the shift, so it has that gap's error.", "The remaining notes are on the crystal's structure and ground state.", "The gap in r²SCAN is typically 20 to 30% too narrow, by our tests."], "caution": "Some of these results are doubtful; see the notes after them.", "structure": {"cell": {"a": 6.666, "b": 8.704, "c": 11.925}, "sites": [["Zr", "8f", 0, 0.2057, 0.0627], ["P", "8f", 0, 0.1068, 0.3533], ["O", "4a", 0, 0, 0], ["O", "8f", 0, 0.0632, 0.6228], ["O", "8f", 0, 0.1383, 0.229], ["O", "16g", 0.1754, 0.1904, 0.415]], "relaxed_in": "r²SCAN", "starting_structure": "a measured one from the Crystallography Open Database"}, "values": {"slope_at_300_K_meV_per_K": -0.57, "zero_point_shift_meV": -714, "shift_at_300_K_meV": -793, "change_from_0_to_300_K_meV": -79, "band_gap_at_300_K_in_r²SCAN_eV": 4.08, "by_vibrations_at_a_fixed_lattice": {"slope_at_300_K_meV_per_K": -0.59, "zero_point_shift_meV": -687, "shift_at_300_K_meV": -774}, "by_thermal_expansion": {"slope_at_300_K_meV_per_K": 0.02, "zero_point_shift_meV": -26, "shift_at_300_K_meV": -19}, "valence_edge_at_a_fixed_lattice": {"at": "the zone-boundary point k = (0, 0, 0.5)", "slope_at_300_K_meV_per_K": 0.5, "zero_point_shift_meV": 392, "shift_at_300_K_meV": 472}, "conduction_edge_at_a_fixed_lattice": {"at": "the zone-boundary point k = (0.5, 0.5, 0.5)", "slope_at_300_K_meV_per_K": -0.09, "zero_point_shift_meV": -296, "shift_at_300_K_meV": -301}, "frohlich_coupling": {"hole": 5.9, "electron": 4.7}, "frohlich_binding_meV": {"hole": 473, "electron": 378}, "frohlich_mass_m_e": {"hole": 4.3, "electron": 2.7}, "mean_electronic_permittivity": 3.3, "mean_static_permittivity": 10.8, "mean_polar_phonon_meV": 80, "mean_phonon_meV": 60, "rms_displacement_along_one_axis_pm": {"O": {"0 K": 6.0, "300 K": 9.5}, "P": {"0 K": 3.8, "300 K": 6.1}, "Zr": {"0 K": 3.2, "300 K": 6.1}}, "volume_change_in_a_learned_potential_percent": {"0 K": 0.52, "300 K": 0.44}, "axes_change_at_300_K_in_a_learned_potential_percent": {"a": 0.27, "b": -0.07, "c": 0.24}}, "ground_state": {"method": "r²SCAN", "program": "our DFT code", "energy_above_hull_meV_per_atom": 0, "band_gap_eV": 4.88, "magnetic_order": "none"}, "notes_on_the_results": {"notes": ["A second learned potential, PET-MAD, gives its own expansion, likewise of a structure that it relaxed, which moves the gap by −27 meV at 0 K and −20 meV at 300 K, with a slope of +0.015 meV/K.", "Halving that mesh moves the shifts at 0 and 300 K by 3 and 10 meV, and the slope by 0.06 meV/K.", "A hole couples so strongly that it may well trap itself, which this theory leaves out.", "In VASP's runs for the vibrations, the gap between the wave vectors of the ground state's edges is 4.86 eV before any shift."]}, "run_times": {"this_property": ["Our DFT code, r²SCAN single point (26 atoms, 30 k-points): 15 s on 4 vCPUs (AMD EPYC).", "Our DFT code, r²SCAN single point, 7 runs (26 atoms, 144 k-points): 9 to 11 s each on 16 vCPUs (AMD EPYC), summing to 70 s.", "Our DFT code, r²SCAN DFPT permittivity and Born charges with their ground state (26 atoms, 30 k-points, further k-points of its own for the field's response): 29 s on 16 vCPUs (AMD EPYC).", "The learned potential PET-OMAD, relaxation, and quasi-harmonic phonons in supercells (26-atom unit cell): 8.7 min on 4 vCPUs (AMD EPYC).", "Our DFT code, r²SCAN single point with band energies, 7 runs (26 atoms, 30 k-points, bands at 22 k-points): 6 to 8 s each on 16 vCPUs (AMD EPYC), summing to 51 s.", "The learned potential PET-MAD, relaxation, and quasi-harmonic phonons in supercells (26-atom unit cell): 11 min on 4 vCPUs (AMD EPYC)."]}}